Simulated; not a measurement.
{"material": "I4/m Ti₄O₅(001) on Im-3m Cr(100)", "family": "joints between two conductors", "design": {"substrate": "Cr", "film": "Ti4O5", "fit": 1}, "method": "One abrupt interface between two stoichiometric slabs in vacuum, at 0 K, with the film strained to the substrate. Indices are on the axes of each space group's standard setting. Each crystal was relaxed beforehand in r²SCAN+rVV10 in VASP. The learned potential PET-MAD ranked its faces and endings, and with D3 chose the arrangement, and but for magnetic metals and some other magnets set the film's thinning and inner displacements and each slab's far face, which DFT holds as they are. r²SCAN+rVV10 in our DFT code (PAW, 480 eV, dipole correction) relaxed up to 6 Å on each side of the interface, and the same atoms of each slab alone, for up to three pairs of endings. The values are those of the pair with the highest work of separation less the cost of its two cuts, which is the potential's less what the bare slabs gain in DFT.", "check_against_measurements": {"summary": "The works were compared with published values for 30 pairs. The 6 pairs of solid elements, whose values rest on estimated surface energies, were 0.27 J/m² off (root mean square), but the 24 of a metal on a carbide, nitride or boride, mostly measured as liquid drops and then raised by 28% (the median by which the solid metals' calculated surface energies exceed their liquids' measured surface tensions), were 1.3 J/m² too high on average, and their differences hardly beat predicting none (1.15 against 1.26 J/m²). The work functions of 41 faces, nearly all of elements, were 0.31 eV off, and 0.11 eV too low on average. Works between other compounds, and the distance, are unchecked. About a fifth of the library was added after this comparison: most of its magnets, ordered alloys and semimetals, every crystal of over 24 atoms, and those with Pr, Nd or a noble gas.", "properties": {"work of separation": {"bar": "missed, with an error in a change of 1.18 J/m², against a bar of 0.45 and 1.44 for predicting no change", "least_change_taken_as_resolved": "1.45 J/m²"}, "contact potential": {"bar": "missed, with an error in a change of 0.41 eV, against a bar of 0.30 and 0.82 for predicting no change", "least_change_taken_as_resolved": "0.45 eV"}}}, "warnings": ["r²SCAN makes chromium's moments several times too large, and its real order is a spin-density wave, so these values needn't be real chromium's.", "Chromium's calculated lattice constant is 2.3% over the measured one, so the strains aren't real chromium's.", "Nothing tests how far the two crystals would react in time, or whether this interface could be grown. Other faces, endings or oxygen contents can give very different values."], "substrate": {"formula": "Cr", "space_group": "Im-3m", "lattice_lengths_A": [2.951, 2.951, 2.951], "face": "(100)", "cells_in_the_ending": 1, "outer_planes_before_relaxing": "Cr, Cr at 1.5 Å, Cr at 3.0 Å", "space_group_note": "The group is that without the spins. The cell was relaxed in a magnetic order of lower symmetry.", "bare_work_function_eV": 3.81}, "film": {"formula": "Ti4O5", "space_group": "I4/m", "lattice_lengths_A": [6.59, 6.59, 4.143], "face": "(001)", "cells_in_the_ending": 1, "outer_planes_before_relaxing": "Ti₄O₅, Ti₄O₅ at 2.1 Å", "on_the_relaxed_bare_face": "each element's outermost atom lies at a depth of 0.0 Å for O and 0.3 Å for Ti", "note": "The lattice lengths are the unstrained crystal's, and the bare levels the strained film's.", "bare_work_function_eV": 2.1}, "fit": "1 cell of Ti₄O₅(001) on 5 of Cr(100), with [010] along [012], in 43.5 Å² and 94 atoms; the film is strained by +0.1% and +0.1% in the plane and +0.0% along its normal", "values": {"work_of_separation_J_per_m2": 3.76, "shortest_distance_across_A": 2.0, "contact_potential_eV": -1.72}, "standard_errors": {}, "definitions": {"work_of_separation_J_per_m2": "The energy to part the interface into two relaxed slabs, with the film still strained.", "shortest_distance_across_A": "The shortest distance between an atom of the substrate and one of the film.", "contact_potential_eV": "The film's work function less the substrate's, on the bare faces that join."}, "search": ["the learned potential PET-MAD, with D3's dispersion, relaxed 32 placings, and has a work of separation of 4.58 J/m² for this one", "Cr ends, before relaxing and in one cell of its face, in Cr, Cr at 1.5 Å, Cr at 3.0 Å", "Ti₄O₅ ends, before relaxing and in one cell of its face, in Ti₄O₅, Ti₄O₅ at 2.1 Å", "the potential has no spin, and was given V in place of Cr", "in the search, magnetic Cr kept its bulk's structure throughout"], "other_endings": [], "bonding": "shortest distance across 2.00 Å (O–Cr, the film's atom first); contacts within 1.17 times their covalent radii and 0.7 Å of both atoms' shortest: O–Cr 11.5 per nm² at 2.00–2.01 Å, Ti–Cr 27.6 per nm² at 2.68–3.11 Å", "magnetism": ["bulk Cr is antiferromagnetic, with 2.7 µB on Cr, which came lowest from 3 collinear starts in VASP's r²SCAN before it was relaxed, by 293 meV for each magnetic atom; longer and non-collinear orders weren't tried, and the real crystal's may differ", "in our DFT code's spheres, which differ from VASP's, its magnetic atoms nearest the interface have 1.8 to 2.0 µB on Cr, against 3.3 µB on Cr at the bare face; inside the slab they have 2.5 µB on Cr", "Cr's cells are counted as magnetic ones, and its slab's moments needn't cancel", "with spins started as in the bulk, the joined cell has −7.4 µB, and its parts 0.0"], "moments_of_the_structures_atoms_bohr_magnetons": [-3.28, 2.65, -2.46, 2.51, -2.44, 2.46, -2.28, 1.77, -3.28, 2.65, -2.46, 2.51, -2.44, 2.45, -2.28, 1.99, -3.28, 2.65, -2.46, 2.51, -2.44, 2.45, -2.28, 1.99, -3.28, 2.65, -2.47, 2.51, -2.48, 2.45, -2.36, 1.98, -3.28, 2.65, -2.46, 2.51, -2.44, 2.45, -2.28, 1.99, 0.12, -0.25, -0.2, 0.32, -0.0, 0.0, 0.0, 0.01, -0.0, 0.15, -0.11, -0.21, 0.16, 0.0, 0.01, -0.0, 0.0, -0.01, 0.08, -0.08, -0.35, 0.07, 0.0, 0.0, -0.01, 0.0, -0.01, -0.0, -0.01, 0.08, -0.11, -0.0, -0.01, -0.0, -0.0, -0.0, -0.07, 0.02, 0.21, -0.16, -0.0, -0.01, -0.01, -0.01, -0.0, -0.45, -0.45, -0.46, -0.46, 0.01, 0.01, 0.01, 0.01, 0.01], "structure": {"cell_A": [[2.951, 5.902, 0.0], [-5.902, 2.951, 0.0], [0.0, 0.0, 35.84]], "symbols": "Cr Cr Cr Cr Cr Cr Cr Cr Cr Cr Cr Cr Cr Cr Cr Cr Cr Cr Cr Cr Cr Cr Cr Cr Cr Cr Cr Cr Cr Cr Cr Cr Cr Cr Cr Cr Cr Cr Cr Cr Ti Ti Ti Ti O O O O O Ti Ti Ti Ti O O O O O Ti Ti Ti Ti O O O O O Ti Ti Ti Ti O O O O O Ti Ti Ti Ti O O O O O Ti Ti Ti Ti O O O O O", "substrate_atoms": 40, "positions_from_the_learned_potential_A": [[-1.48, 4.43, 6.58], [-2.95, 2.95, 8.06], [-1.48, 4.43, 9.53], [-2.95, 2.95, 11.01], [-1.48, 4.43, 12.49], [-2.95, 2.95, 13.96], [-1.48, 4.43, 15.44], [-2.95, 2.95, 16.91], [-1.48, 7.38, 6.58], [-2.95, 5.9, 8.06], [-1.48, 7.38, 9.53], [-2.95, 5.9, 11.01], [-1.48, 7.38, 12.49], [-2.95, 5.9, 13.96], [-1.48, 7.38, 15.44], [-2.95, 5.9, 16.91], [-4.43, 4.43, 6.58], [0.0, 0.0, 8.06], [-4.43, 4.43, 9.53], [0.0, 0.0, 11.01], [-4.43, 4.43, 12.49], [0.0, 0.0, 13.96], [-4.43, 4.43, 15.44], [0.0, 0.0, 16.91], [1.48, 4.43, 6.58], [-0.0, 2.95, 8.06], [1.48, 4.43, 9.53], [-0.0, 2.95, 11.01], [1.48, 4.43, 12.49], [-0.0, 2.95, 13.96], [1.48, 4.43, 15.44], [-0.0, 2.95, 16.91], [-1.48, 1.48, 6.58], [-0.0, 5.9, 8.06], [-1.48, 1.48, 9.53], [-0.0, 5.9, 11.01], [-1.48, 1.48, 12.49], [-0.0, 5.9, 13.96], [-1.48, 1.48, 15.44], [-0.0, 5.9, 16.91], [0.01, 6.25, 28.96], [-3.01, 5.95, 28.97], [-0.09, 3.24, 28.99], [-0.03, 0.11, 28.99], [1.44, 4.61, 29.23], [-1.62, 7.51, 29.24], [-1.43, 4.69, 29.23], [-1.37, 1.67, 29.26], [-4.59, 4.66, 29.18], [-4.31, 4.66, 27.09], [-1.65, 1.6, 27.17], [-1.4, 7.59, 27.15], [-1.62, 4.59, 27.13], [-2.98, 3.13, 27.07], [-0.08, 3.08, 27.06], [0.02, 0.24, 27.05], [-2.97, 6.23, 27.01], [-0.07, 5.97, 26.96], [0.11, 6.1, 24.91], [-3.12, 6.01, 25.02], [0.05, 3.16, 25.0], [-0.13, 0.09, 24.97], [1.44, 4.57, 24.97], [-1.56, 7.45, 25.01], [-1.46, 4.65, 24.99], [-1.45, 1.71, 25.06], [-4.52, 4.49, 24.98], [-4.29, 4.58, 22.9], [-1.62, 1.47, 23.01], [-1.37, 7.52, 22.95], [-1.64, 4.45, 22.92], [-2.96, 3.02, 22.93], [-0.09, 2.96, 22.97], [0.06, 0.15, 22.93], [-2.92, 6.13, 23.01], [-0.08, 5.85, 22.91], [0.12, 5.94, 20.92], [-3.06, 5.86, 20.99], [0.06, 3.06, 20.93], [2.9, 5.82, 20.9], [1.48, 4.44, 20.91], [-1.51, 7.31, 20.89], [-1.43, 4.51, 20.87], [-1.39, 1.52, 20.9], [-4.51, 4.4, 20.84], [-4.38, 4.43, 18.7], [-1.52, 1.48, 18.71], [-1.49, 7.41, 18.71], [-1.47, 4.39, 18.7], [-2.95, 2.95, 18.94], [-0.01, 2.91, 18.9], [0.01, 0.04, 18.89], [-2.9, 5.87, 18.91], [-0.04, 5.93, 18.9]], "relaxed_positions_A": [[-1.48, 4.43, 6.58], [-2.95, 2.95, 8.06], [-1.48, 4.43, 9.53], [-2.95, 2.95, 11.01], [-1.48, 4.43, 12.49], [-2.95, 2.95, 13.96], [-1.48, 4.43, 15.45], [-2.95, 2.96, 16.82], [-1.48, 7.38, 6.58], [-2.95, 5.9, 8.06], [-1.48, 7.38, 9.53], [-2.95, 5.9, 11.01], [-1.48, 7.38, 12.49], [-2.95, 5.9, 13.95], [-1.48, 7.38, 15.45], [-2.97, 5.93, 16.84], [-4.43, 4.43, 6.58], [0.0, 0.0, 8.06], [-4.43, 4.43, 9.53], [0.0, 0.0, 11.01], [-4.43, 4.43, 12.49], [0.0, 0.0, 13.95], [-4.43, 4.43, 15.45], [-0.02, -0.01, 16.84], [1.48, 4.43, 6.58], [0.0, 2.95, 8.06], [1.48, 4.43, 9.53], [0.0, 2.95, 11.01], [1.47, 4.43, 12.48], [-0.0, 2.95, 13.95], [1.47, 4.43, 15.42], [0.02, 2.97, 16.84], [-1.48, 1.48, 6.58], [0.0, 5.9, 8.06], [-1.48, 1.48, 9.53], [0.0, 5.9, 11.01], [-1.48, 1.48, 12.49], [-0.0, 5.91, 13.95], [-1.47, 1.48, 15.45], [0.01, 5.89, 16.84], [0.05, 6.16, 28.91], [-2.98, 5.86, 28.92], [-0.05, 3.14, 28.94], [0.01, 0.02, 28.93], [1.47, 4.52, 29.18], [-1.58, 7.42, 29.18], [-1.4, 4.6, 29.17], [-1.34, 1.58, 29.2], [-4.56, 4.57, 29.13], [-4.27, 4.57, 27.03], [-1.62, 1.51, 27.12], [-1.36, 7.5, 27.1], [-1.59, 4.5, 27.08], [-2.95, 3.04, 27.01], [-0.05, 2.99, 27.01], [0.05, 0.15, 27.0], [-2.93, 6.14, 26.96], [-0.03, 5.88, 26.91], [0.15, 6.01, 24.86], [-3.09, 5.92, 24.97], [0.08, 3.07, 24.95], [-0.09, -0.01, 24.91], [1.48, 4.48, 24.91], [-1.52, 7.36, 24.96], [-1.42, 4.56, 24.94], [-1.41, 1.62, 25.01], [-4.48, 4.4, 24.93], [-4.28, 4.48, 22.83], [-1.6, 1.47, 22.91], [-1.42, 7.51, 22.86], [-1.54, 4.36, 22.84], [-2.94, 2.97, 22.85], [-0.01, 2.9, 22.92], [0.02, 0.11, 22.9], [-2.88, 6.01, 22.95], [-0.07, 5.86, 22.86], [0.13, 5.92, 20.87], [-3.05, 5.85, 20.93], [-0.0, 3.09, 20.89], [2.95, 5.81, 20.89], [1.5, 4.42, 20.87], [-1.5, 7.28, 20.78], [-1.45, 4.54, 20.76], [-1.38, 1.49, 20.79], [-4.53, 4.44, 20.76], [-4.4, 4.45, 18.55], [-1.5, 1.47, 18.56], [-1.5, 7.4, 18.56], [-1.46, 4.41, 18.55], [-2.95, 2.96, 18.81], [-0.03, 2.92, 18.85], [0.03, 0.05, 18.85], [-2.91, 5.87, 18.85], [-0.03, 5.94, 18.84]], "largest_force_eV_per_A": 0.073}, "run_times": ["structure search with the learned potential PET-MAD and D3 (94 atoms): 136 s on 16 vCPUs (AMD EPYC).", "r²SCAN+rVV10 relaxation of a slab in our DFT code, 3 runs (40 to 94 atoms): 154 to 3,915 s each on 16 vCPUs (Intel Xeon).", "r²SCAN+rVV10 relaxation of a slab in our DFT code (94 atoms): 7,569 s on 16 vCPUs (Intel Xeon).", "r²SCAN+rVV10 single point of a slab in our DFT code (94 atoms): 566 s on 60 vCPUs (Intel Xeon).", "r²SCAN+rVV10 single point of a slab in our DFT code, 2 runs (40 to 54 atoms): 46 to 161 s each on 16 vCPUs (AMD EPYC, Intel Xeon)."]}